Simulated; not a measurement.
{"formula": "UN2", "space_group": "Fm-3m", "property": "infrared spectrum", "method": {"name": "r²SCAN, from the harmonic vibrations at Γ and the Born charges", "program": "dft", "known_error": "In our tests of r²SCAN on 200 measured infrared and Raman lines of 41 crystals, half of the frequencies were within 1.6% and nine in ten within 7%, soft ones worst, but no intensity was compared with a measurement."}, "notes": ["By symmetry, the optical modes are T2g, seen in Raman spectra alone; and T1u, seen in infrared spectra alone.", "The lines are at their harmonic, transverse frequencies. Stability away from Γ wasn't calculated. Intensities are areas, averaged over directions and for a mole of the formula as it's written. A relative one has the largest as 100, and is null where symmetry forbids the line. Only the main shares of the kinetic energy are given.", "The values leave out spin–orbit coupling.", "The remaining notes are on the crystal's structure and ground state.", "In our tests against measurement, r²SCAN bound U₂N₃ too strongly, by 0.12 to 0.15 eV per atom, though it had UN's formation energy right."], "values": {"infrared_active_lines": 1, "strongest_line_cm-1": 317, "its_intensity_km_per_mol": 10114, "total_intensity_km_per_mol": 10114, "highest_polar_longitudinal_frequency_cm-1": 588, "lines": [{"frequency_cm-1": 317, "symmetry": "T1u", "relative_intensity": 100, "raman_active": false, "kinetic_energy": "N 89%"}, {"frequency_cm-1": 513, "symmetry": "T2g", "relative_intensity": null, "raman_active": true, "kinetic_energy": "N 100%"}]}, "structure": {"cell": {"a": 5.264}, "sites": [["U", "4a", 0, 0, 0], ["N", "8c", 0.25, 0.25, 0.25]], "relaxed_in": "r²SCAN", "starting_structure": "a measured one from the Crystallography Open Database"}, "ground_state": {"method": "r²SCAN", "program": "dft", "energy_above_hull_meV_per_atom": 0, "magnetic_order": "none"}, "notes_on_the_results": {"notes": ["The Born charges, as means over directions and each element's atoms, are 9.31 for U and −4.65 for N. A flat surface's strongest phonon polariton, at which the permittivity is −1, lies at 578 cm⁻¹.", "The remaining notes are on the crystal's structure and ground state.", "At its size, the gap in r²SCAN is typically 20 to 40% too narrow, by our tests, and can be under half the real one."]}, "run_times": {"this_property": ["r²SCAN DFPT Γ-point phonons, permittivity and Born charges with their ground state (3 atoms, 9×9×9 k-mesh, 10×10×10 k-mesh for the field's response in a reduced basis, 14×14×14 k-mesh for the sum of the electric susceptibility): 53 s on 4 vCPUs (AMD EPYC)."]}}